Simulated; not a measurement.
{"formula": "BaPbF6", "space_group": "R-3", "property": "point defect", "of": {"defect": "interstitial H"}, "method": {"name": "DD-RSH-CAM supercell at one k-point, with the atoms held where r²SCAN left them after a search in PBEsol, and corrected for its size", "program": "VASP 6.6.1, with our DFT code for the band gap and the permittivities, and pydefect 0.10.1 for the correction"}, "notes": ["Charges from +1 to −1 were calculated, in a supercell of 64 atoms whose images lie 10.0 Å apart. There, at one mean-value k-point, away from Γ, VASP relaxed ten defect structures with PBEsol, and then, with r²SCAN, the best at each charge that the defect held. A relaxation stops, often at its first step in the second functional, once it is predicted to gain under 4 meV more in the first or 8 meV in the second, and that gain is counted. One that runs out of steps may have up to 50 meV left. The size correction (after Kumagai and Oba) uses a static permittivity of 9.2 to 9.9 by axis.", "Only its likeliest places were calculated, so a lower one may have been missed. Only the nearest neighbours are listed, so longer bonds may be left out.", "In our tests on seven alkali halides, DD-RSH-CAM's gap was within 0.45 eV of the measured one in five, and 0.8 and 1.3 eV too wide in the two fluorides. So this gap may be too wide, and levels may lie nearer one edge or both than is given.", "The remaining notes are on the crystal's structure and ground state.", "The gap of a halide in r²SCAN is typically 25 to 35% too narrow, by our tests."], "caution": "Some of these results are doubtful; see the notes after them.", "values": {"host_band_gap_eV": 8.47, "stable_charges": [1, -1], "transition_levels": [{"charges": "+1/-1", "above_valence_band_eV": 6.52, "below_conduction_band_eV": 1.95}]}, "structure": {"cell": {"a": 7.449, "c": 7.517}, "sites": [["Ba", "3a", 0, 0, 0], ["Pb", "3b", 0, 0, 0.5], ["F", "18f", 0.059, 0.2379, 0.6768]], "relaxed_in": "r²SCAN", "starting_structure": "a calculated one from the Materials Cloud three-dimensional crystals database, as copied in the data set Massive Atomic Diversity"}, "ground_state": {"method": "r²SCAN", "program": "our DFT code", "energy_above_hull_meV_per_atom": 0, "magnetic_order": "none"}, "notes_on_the_results": {"notes": ["VASP then ran DD-RSH-CAM on three of the defect's structures and on the perfect cell, with the atoms held. Those are the states that were stable in r²SCAN or might become so, and the hybrid hasn't tested any other charge. The valence-band top is the perfect cell's highest level, moved by r²SCAN's step from its k-point to the true top, and the gap of 8.5 eV is DD-RSH-CAM's by our DFT code. These values leave out spin–orbit coupling, which widens the ground state's gap by 0.02 eV. DD-RSH-CAM's share of exact exchange falls from 100% at short range to 39% at long range, which is the inverse of the crystal's electronic permittivity, and is half way between at 0.3 Å.", "As the Fermi level rises through the gap, the defect's charge goes from +1 to −1. (+1/−1) lies 6.52 eV above the valence-band top and 1.95 eV below the conduction-band bottom. It takes more than one electron at once (negative U), and there the charge 0 lies 0.90 eV higher.", "Counting from the valence-band top, the study from r²SCAN's energies, in HSE06's gap of 5.4 eV, has (+1/−1) at 4.19 eV. That puts (+1/−1) 1.17 eV below HSE06's conduction-band bottom.", "At a charge of +1, it has 2 F at 1.15 Å. At a charge of −1, it has 2 F at 1.15 Å, and 3 F atoms have moved 0.8 to 0.9 Å off their sites.", "At a charge of −1, DD-RSH-CAM leaves a force of 1.5 eV/Å, net of any in the perfect cell, on an atom, so that state might gain up to some tenths of an eV by relaxing."], "on_the_method": {"known_error": "This sort of defect wasn't checked systematically, but donors' levels deeper than 0.1 eV were 0.4 eV from measured ones on average, and anion vacancies' 0.2 eV."}}, "run_times": {"this_property": ["Our DFT code, r²SCAN DFPT permittivity and Born charges with their ground state (8 atoms, 81 k-points, further k-points of its own for the field's response): 16 s on 16 vCPUs (Intel Xeon).", "Our DFT code, RPA@r²SCAN dielectric matrix at one q-point with its ground state (8 atoms, 4 k-points, 1,081 empty bands, 150 eV screening cutoff): 15 s on 16 vCPUs (Intel Xeon).", "Our DFT code, DD-RSH-CAM single point (8 atoms, 54 k-points): 21 s on 16 vCPUs (Intel Xeon).", "Our DFT code, DD-RSH-CAM's screened stand-in single point with band energies (8 atoms, 54 k-points, bands at 2 k-points): 23 s on 16 vCPUs (Intel Xeon).", "Our DFT code, r²SCAN single point (8 atoms, 81 k-points): 6 s on 4 vCPUs (AMD EPYC).", "Our DFT code, HSE06 single point with band energies (8 atoms, 54 k-points, bands at 2 k-points): 19 s on 16 vCPUs (AMD EPYC).", "Our DFT code, r²SCAN single point with band energies (8 atoms, 160 k-points, bands at 4 k-points): 8 s on 4 vCPUs (AMD EPYC).", "Our DFT code, r²SCAN DFPT Γ-point phonons, permittivity and Born charges with their ground state (8 atoms, 81 k-points, further k-points of its own for the field's response): 16 s on 16 vCPUs (AMD EPYC).", "pydefect, finite-size charge corrections, 12 runs: 2 to 3 s each on 4 vCPUs, summing to 29 s.", "Its runs, timed or not, include those on the perfect crystal, and the semilocal search for the defect's structures."]}}